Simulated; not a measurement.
{"formula": "Mg3In2S6", "space_group": "P3m1", "property": "lattice thermal conductivity", "of": {"temperature_K": 300}, "method": {"name": "harmonic phonons by finite displacements in r²SCAN+rVV10", "program": "Our DFT code for the forces and phonopy 4.13 for the interpolation, with our own scripts for the force constants and sums", "known_error": "In our tests of r²SCAN, 11 of 136 crystals with a measured structure had an imaginary mode, and in 7 crystals whose lowest mode was at 20i to 73i cm⁻¹, VASP's lay within 9 cm⁻¹ of it."}, "notes": ["The remaining notes are on the crystal's structure and ground state.", "The gap in r²SCAN+rVV10 is typically 20 to 30% too narrow, by our tests."], "caution": "Some of these results are doubtful; see the notes after them.", "structure": {"cell": {"a": 4.072, "c": 17.593}, "sites": [["Mg", "1a", 0, 0, 0], ["Mg", "1a", 0, 0, 0.3952], ["Mg", "1b", "1/3", "2/3", 0.5726], ["In", "1b", "1/3", "2/3", 0.1909], ["In", "1c", "2/3", "1/3", 0.7864], ["S", "1a", 0, 0, 0.2218], ["S", "1a", 0, 0, 0.5363], ["S", "1a", 0, 0, 0.8636], ["S", "1b", "1/3", "2/3", 0.0452], ["S", "1b", "1/3", "2/3", 0.3572], ["S", "1b", "1/3", "2/3", 0.7146]], "relaxed_in": "r²SCAN+rVV10", "starting_structure": "a calculated one from the Alexandria database"}, "values": {"conductivity_W_per_m_K": null}, "ground_state": {"method": "r²SCAN+rVV10", "program": "our DFT code", "energy_above_hull_meV_per_atom": 106, "magnetic_order": "none"}, "notes_on_the_results": {"notes": ["No conductivity was calculated, since the Boltzmann equation needs every phonon to be real.", "There are imaginary modes at 2 of the 4 wavevectors that were calculated. The lowest calculated mode is 50i cm⁻¹ at M. It has 80% of its kinetic energy on In and 17% on S, and moves the atoms mostly along c. In moves furthest. So the crystal would distort at 0 K, unless zero-point motion prevents it. Heat can make such a structure stable, which harmonic phonons can't show."]}, "run_times": {"this_property": ["Our DFT code, r²SCAN+rVV10 single point (11 atoms, 128 k-points): 32 s on 4 vCPUs (Intel Xeon).", "Our DFT code, r²SCAN+rVV10 single point, 77 runs: from 8 s (11 atoms, 128 k-points) to 41 s (22 atoms, 64 k-points) on 16 vCPUs (Intel Xeon), summing to 29 min.", "Our DFT code, r²SCAN DFPT permittivity and Born charges with their ground state (11 atoms, 98 k-points, further k-points of its own for the field's response): 40 s on 16 vCPUs (Intel Xeon).", "phonopy, phonon spectrum and thermal properties from given force constants (11 atoms): 2 s on 4 vCPUs (AMD EPYC).", "phonopy, phonon density of states from given force constants (11 atoms): 2 s on 4 vCPUs (AMD EPYC).", "Together these used 7.9 vCPU-hours."]}}